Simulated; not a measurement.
{"subject": "Diffusion of one Fe adatom at a B step (with a triangular microfacet) of Ag(111)", "series": ["Adatoms at a B step (with a triangular microfacet) of Ag(111), in which the adatom changes", "Fe adatoms at a B step (with a triangular microfacet) of metals' close-packed faces, in which the substrate's metal changes"], "substrate": "The cell has Ag₉₆ and one adatom, in 11.53 × 13.52 Å at 90°, and is 25.5 Å high. It was cut from the fcc crystal (a = 4.077 Å in r²SCAN+rVV10), with close-packed rows along x, and its lowest 48 atoms are held. The slab is the vicinal (3 3 2) face, whose straight steps have no kinks and lie only five or six rows apart. The clean slab was relaxed in each semilocal method, also from one random shake, which found nothing lower by over 0.02 eV. No other reconstruction was tried, whatever the real face does.", "method": {"r²SCAN+rVV10": "Plane-wave PAW in the DFT code, with a cutoff of 510 eV (the middle of a smooth one), 3 × 3 k-points centred on Γ, Gaussian smearing of 0.15 eV extrapolated to zero, and a dipole correction. Spin is collinear, with a free moment. Each site and saddle is converged to 0.03 eV/Å on DFT's own forces, and each saddle's DFT curvature along its path is negative or nearly zero, unless a doubt says otherwise. Forces had an SCF tolerance of 1e-6 eV an atom, which is looser than the default. Each energy had the default, and the program's search for lower electronic states.", "PBEsol": "Converged in the same way at its own lattice constant (-0.6%), with a cutoff of 420 eV. Its points began at r²SCAN+rVV10's, and it had no search of its own for other sites or paths.", "RPBE": "Converged in the same way at its own lattice constant (+3.3%), with a cutoff of 420 eV. Its points began at r²SCAN+rVV10's, and it had no search of its own for other sites or paths.", "search": "The learned potential PET-OMat-S v1.0.0, corrected to this case's 29 r²SCAN+rVV10 points, proposed the structures. From 18 unlike places it found 5 sites and traced 4 paths between sites, and 3 exchanges with one surface atom, of which DFT followed the lowest if it came within about 0.6 eV of the hops. Every energy here is DFT's, but which sites a saddle joins, and the stability of each point in other directions, rest on that corrected potential.", "left_out": "The energies have no zero-point or thermal part, and no spin–orbit coupling. The cell is neutral, and the surface has no defects but those named."}, "known_errors": ["Against 5 measured barriers along steps, r²SCAN+rVV10's median error is 35% (0.27 eV), and against 10 measured Ehrlich–Schwoebel barriers it is 0.15 eV (120% of their mean size), with 0.68 eV the worst. PBEsol's are 39% and 136%, and RPBE's 30% and 98%. Always guessing the median measured value would err by 18% and 0.05 eV (44%), so both miss our marks. It was noticed afterwards that one measured descent probably counts from a trap at the step's brink. Counted so, r²SCAN+rVV10's median error falls to 0.10 eV (85%), which still misses. Real steps have kinks, at which descent can be easier. On flat faces, mostly of metals, r²SCAN+rVV10's barriers have a median error of 26% against 87 measurements, which misses our mark of 20%.", "Against 26 measured adsorption energies of metal atoms, nearly all on metals, r²SCAN+rVV10's median error is 26% (0.53 eV; always guessing the measured median gives 15%), and it binds too strongly in 21. That misses our mark of 10%.", "A harder search from other starts, begun on another potential, was made for 7 random cases of this sort (1 slower one had not ended, and may do worse). It changed none of 27 barriers by over 0.03 eV, and 1 more had a value in only one of the searches. Rearranged structures are only met by chance, and it met one over 0.1 eV below the usual search's lowest in none of those cases.", "In 4 random cases at steps, one more layer with a finer k-mesh and more vacuum changed barriers by a mean of 0.02 eV (4% of their mean size) and at most 0.05 eV, and adsorption energies by a mean of 0.01 eV (1% or less of their mean size) and at most 0.01 eV. It changed one case's Ehrlich–Schwoebel barriers by more, from +0.09 to -0.06 eV by a hop, and from -0.07 to -0.16 by exchange. Wider terraces weren't tried. "], "meanings": "An adsorption energy is from the clean slab and the free atom, and is negative where the atom binds. The terrace's hop runs along the step, between the first and second rows behind the edge's own. A barrier for descending counts from the lowest site at the brink, or from the terrace's if the brink has none. An Ehrlich–Schwoebel barrier is the descent's saddle less that of the terrace's hop. In an exchange the adatom takes the place of an atom of the edge, and pushes it out to the step's foot. Exchange on the terrace and along the foot isn't covered, though on some (100) faces it is the terrace's easier move.", "energies_eV": {"barrier for hopping on the terrace": {"r²SCAN+rVV10": 0.064, "PBEsol": 0.066, "RPBE": 0.059}, "barrier for hopping along the step's foot": {"r²SCAN+rVV10": 0.401, "PBEsol": 0.406, "RPBE": 0.324}, "barrier for descending by a hop": {"r²SCAN+rVV10": 0.506, "PBEsol": 0.57, "RPBE": 0.413}, "Ehrlich–Schwoebel barrier, by a hop": {"r²SCAN+rVV10": 0.464, "PBEsol": 0.517, "RPBE": 0.352}, "barrier for descending by exchange": {"r²SCAN+rVV10": 0.099, "PBEsol": 0.082, "RPBE": 0.072}, "Ehrlich–Schwoebel barrier, by exchange": {"r²SCAN+rVV10": 0.057, "PBEsol": 0.028, "RPBE": 0.011}, "energy at the step's foot, from the terrace": {"r²SCAN+rVV10": -0.694, "PBEsol": -0.765, "RPBE": -0.543}, "adsorption energy at the step's foot": {"r²SCAN+rVV10": -3.184, "PBEsol": -3.512, "RPBE": -2.42}}, "agreement_between_methods": ["The barrier for hopping along the step's foot spans 0.082 eV among these 3 methods, or 22% of their mean size.", "The adsorption energy at the step's foot spans 1.092 eV among these 3 methods, or 36% of their mean size.", "Of descent by a hop and descent by exchange, descent by exchange is lower in r²SCAN+rVV10, PBEsol and RPBE.", "They agree on the sign of each energy that more than one of them gives."], "rates_per_second": {"about": "At 25, 100, 250 and 400 °C, for crossing one copy of that saddle from the site that its barrier counts from, by transition-state theory with no tunnelling or recrossing. Every method takes r²SCAN+rVV10's prefactors, which treat the adatom alone, on a held slab, as a quantum harmonic oscillator. The prefactors haven't been checked against measurements, and an error of 0.1 eV in a barrier changes a rate 49-fold at 25 °C and 5.6-fold at 400 °C.", "hopping on the terrace": {"prefactor": "2.1e12, 2.1e12, 2.1e12, 2.1e12 (from vibrations of 2.8, 2.9 and 5.3 THz at the site, and 3.9 and 5.3 THz across the saddle)", "note": "The barrier is under 3 kT from 25 °C in r²SCAN+rVV10, PBEsol and RPBE. The motion is then no longer by separate hops, and the rate is only a scale.", "r²SCAN+rVV10": "1.7e11, 2.9e11, 5.1e11, 7.0e11", "PBEsol": "1.6e11, 2.7e11, 4.9e11, 6.7e11", "RPBE": "2.1e11, 3.4e11, 5.7e11, 7.6e11", "fastest_over_slowest": "1.3, 1.2, 1.2, 1.1"}, "hopping along the step's foot": {"prefactor": "2.6e12, 2.6e12, 2.6e12, 2.6e12 (from vibrations of 3.0, 4.4 and 5.1 THz at the site, and 4.5 and 5.7 THz across the saddle)", "r²SCAN+rVV10": "4.4e5, 1.0e7, 3.6e8, 2.6e9", "PBEsol": "3.6e5, 8.7e6, 3.2e8, 2.4e9", "RPBE": "8.8e6, 1.1e8, 2.0e9, 9.9e9", "fastest_over_slowest": "24, 13, 6.2, 4.1"}, "descending by a hop": {"prefactor": "2.6e12, 2.6e12, 2.6e12, 2.6e12 (from vibrations of 2.8, 2.9 and 5.2 THz at the site, and 3.3 and 4.8 THz across the saddle)", "r²SCAN+rVV10": "7.3e3, 3.8e5, 3.5e7, 4.2e8", "PBEsol": "6.1e2, 5.2e4, 8.4e6, 1.4e8", "RPBE": "2.7e5, 6.9e6, 2.7e8, 2.1e9", "fastest_over_slowest": "4.5e2, 1.3e2, 33, 15"}, "descending by exchange": {"prefactor": "2.1e12, 2.1e12, 2.1e12, 2.1e12 (assumed to be that for hopping on the terrace, so these rates may be tenfold off or more)", "note": "The barrier is under 3 kT from 25 °C in RPBE, and from 100 °C in PBEsol, and from 250 °C in r²SCAN+rVV10. The motion is then no longer by separate hops, and the rate is only a scale.", "r²SCAN+rVV10": "4.5e10, 9.7e10, 2.3e11, 3.8e11", "PBEsol": "8.6e10, 1.6e11, 3.4e11, 5.1e11", "RPBE": "1.3e11, 2.2e11, 4.3e11, 6.1e11", "fastest_over_slowest": "2.9, 2.3, 1.8, 1.6"}}, "sites_and_saddles_in_r²SCAN+rVV10": {"terrace site": {"nearest_neighbours_A": "3 Ag at 2.59", "distance_beyond_the_edge's_row_A": -3.25, "height_over_the_edge's_row_A": 2.02, "most_displaced_atom_of_the_slab": "Ag, by 0.06 Å", "adatom's_Bader_charge_e": 0.36, "adatom's_Hirshfeld_moment_muB": 3.49, "cell's_moment_muB": 3.43, "change_in_the_work_function_eV": -0.24, "atoms_around_the_adatom_A": "Fe 0.00 0.00 0.00; Ag 0.00 -1.35 -2.21; Ag 1.49 1.16 -1.77; Ag -1.49 1.16 -1.77; Ag 0.00 3.53 -1.40; Ag 2.87 -1.30 -2.17; Ag -2.88 -1.30 -2.17"}, "saddle on the terrace": {"energy_over_the_terrace_site_eV": 0.064, "nearest_neighbours_A": "2 Ag at 2.52, 1 Ag at 2.97, 1 Ag at 2.99", "distance_beyond_the_edge's_row_A": -3.68, "height_over_the_edge's_row_A": 1.98, "most_displaced_atom_of_the_slab": "Ag, by 0.18 Å", "adatom's_Bader_charge_e": 0.36, "adatom's_Hirshfeld_moment_muB": 3.47, "cell's_moment_muB": 3.37, "change_in_the_work_function_eV": -0.23, "adatom's_rough_share_of_the_motion_along_the_path": 0.96, "atoms_around_the_adatom_A": "Fe 0.00 0.00 0.00; Ag -0.80 -0.97 -2.19; Ag 0.78 1.67 -1.72; Ag 2.07 -0.87 -1.95; Ag -2.10 1.48 -1.52; Ag 0.69 -3.34 -2.50; Ag 3.61 1.56 -1.63; Ag -0.73 3.99 -1.30"}, "site at the brink": {"energy_over_the_terrace_site_eV": 0.022, "nearest_neighbours_A": "2 Ag at 2.59, 1 Ag at 2.60", "distance_beyond_the_edge's_row_A": -1.58, "height_over_the_edge's_row_A": 2.0, "most_displaced_atom_of_the_slab": "Ag, by 0.07 Å", "adatom's_Bader_charge_e": 0.35, "adatom's_Hirshfeld_moment_muB": 3.48, "cell's_moment_muB": 3.44, "change_in_the_work_function_eV": -0.24, "atoms_around_the_adatom_A": "Fe 0.00 0.00 0.00; Ag -1.49 -0.55 -2.05; Ag 1.49 -0.55 -2.05; Ag 0.00 1.97 -1.69; Ag 2.86 1.88 -1.67; Ag -2.87 1.88 -1.67; Ag 0.00 -2.95 -2.44"}, "saddle of the descent by a hop": {"energy_over_the_terrace_site_eV": 0.528, "nearest_neighbours_A": "1 Ag at 2.55, 1 Ag at 2.56", "distance_beyond_the_edge's_row_A": 1.08, "height_over_the_edge's_row_A": 1.76, "most_displaced_atom_of_the_slab": "Ag, by 0.05 Å", "adatom's_Bader_charge_e": 0.3, "adatom's_Hirshfeld_moment_muB": 3.57, "cell's_moment_muB": 3.34, "change_in_the_work_function_eV": -0.21, "adatom's_rough_share_of_the_motion_along_the_path": 0.91, "atoms_around_the_adatom_A": "Fe 0.00 0.00 0.00; Ag 1.49 -0.76 -1.93; Ag -1.50 -0.76 -1.93; Ag 0.00 -3.18 -2.26; Ag 0.00 0.61 -3.93; Ag 4.33 -0.76 -1.92; Ag -4.33 -0.76 -1.92"}, "saddle of the descent by exchange": {"energy_over_the_terrace_site_eV": 0.121, "nearest_neighbours_A": "1 Ag at 2.53, 1 Ag at 2.56, 1 Ag at 2.64", "distance_beyond_the_edge's_row_A": -1.03, "height_over_the_edge's_row_A": 1.66, "most_displaced_atom_of_the_slab": "Ag, by 0.80 Å", "adatom's_Bader_charge_e": 0.37, "adatom's_Hirshfeld_moment_muB": 3.48, "cell's_moment_muB": 3.46, "change_in_the_work_function_eV": -0.15, "adatom's_rough_share_of_the_motion_along_the_path": 0.29, "atoms_around_the_adatom_A": "Fe 0.00 0.00 0.00; Ag -0.21 2.10 -1.40; Ag 1.31 -1.21 -1.83; Ag -1.60 -1.14 -1.76; Ag 2.55 1.26 -1.40; Ag -2.96 1.30 -1.43; Ag -0.17 0.22 -3.90"}, "site at the step's foot": {"energy_over_the_terrace_site_eV": -0.694, "nearest_neighbours_A": "1 Ag at 2.56, 2 Ag at 2.70, 2 Ag at 2.71", "distance_beyond_the_edge's_row_A": 2.33, "height_over_the_edge's_row_A": -0.23, "most_displaced_atom_of_the_slab": "Ag, by 0.18 Å", "adatom's_Bader_charge_e": 0.41, "adatom's_Hirshfeld_moment_muB": 3.37, "cell's_moment_muB": 3.52, "change_in_the_work_function_eV": -0.05, "atoms_around_the_adatom_A": "Fe 0.00 0.00 0.00; Ag 0.00 -1.03 -2.34; Ag 1.44 1.47 -1.75; Ag -1.45 1.47 -1.74; Ag 1.43 -2.30 -0.14; Ag -1.44 -2.29 -0.14; Ag 2.88 -0.96 -2.19; Ag -2.89 -0.96 -2.18; Ag 0.00 3.89 -1.36"}, "saddle along the step's foot": {"energy_over_the_terrace_site_eV": -0.293, "nearest_neighbours_A": "2 Ag at 2.53, 2 Ag at 2.72", "distance_beyond_the_edge's_row_A": 2.27, "height_over_the_edge's_row_A": -0.23, "most_displaced_atom_of_the_slab": "Ag, by 0.29 Å", "adatom's_Bader_charge_e": 0.41, "adatom's_Hirshfeld_moment_muB": 3.39, "cell's_moment_muB": 3.34, "change_in_the_work_function_eV": -0.05, "adatom's_rough_share_of_the_motion_along_the_path": 0.82, "atoms_around_the_adatom_A": "Fe 0.00 0.00 0.00; Ag 0.00 1.66 -1.90; Ag 0.00 -2.53 -0.04; Ag 1.43 -0.91 -2.13; Ag -1.43 -0.91 -2.13; Ag 2.85 -2.29 -0.13; Ag -2.85 -2.29 -0.14; Ag 2.87 1.51 -1.75; Ag -2.87 1.51 -1.75"}}, "clean_surface": {"work_function_eV": {"r²SCAN+rVV10": 4.37, "PBEsol": 4.46, "RPBE": 4.12}}, "free_atom": {"moment_muB": {"r²SCAN+rVV10": 4.0, "PBEsol": 4.0, "RPBE": 4.0}}, "run_times": ["r²SCAN+rVV10 relaxation of a bulk metal in the DFT code (1 atoms): 8 s on 8 vCPUs (AMD EPYC).", "r²SCAN+rVV10 relaxation of a clean slab (96 atoms): 615 s on 16 vCPUs (AMD EPYC).", "search for sites and paths on the learned potential PET-OMat-S v1.0.0 (97 atoms): 138 s on 8 vCPUs (Intel Xeon).", "r²SCAN+rVV10 single points that steer the search in the DFT code, 8 runs (97 atoms): 20 to 63 s each on one H100.", "search for sites and paths on the learned potential PET-OMat-S v1.0.0, corrected to the DFT points so far, 4 runs (97 atoms): 120 to 356 s each on 8 vCPUs (AMD EPYC, Intel Xeon).", "r²SCAN+rVV10 points that settle a minimum, and its search for lower states, in the DFT code, 5 runs (97 atoms): 47 to 87 s each on one H100.", "r²SCAN+rVV10 points that settle a saddle, and its search for lower states, in the DFT code, 4 runs (97 atoms): 77 to 127 s each on one H100.", "r²SCAN+rVV10 single point of a clean slab, with the search for lower states, in the DFT code (96 atoms): 1,608 s on 16 vCPUs (AMD EPYC 9755).", "r²SCAN+rVV10 states of a free atom in the DFT code (1 atoms): 74 s on 8 vCPUs (AMD EPYC).", "r²SCAN+rVV10 single points for the adatom's vibrations in the DFT code, 6 runs (97 atoms): 84 to 139 s each on one H100.", "PBEsol relaxation of a bulk metal in the DFT code (1 atoms): 8 s on 8 vCPUs (AMD EPYC).", "PBEsol relaxation of a clean slab, 2 runs (96 atoms): 49 to 337 s each on 16 vCPUs (AMD EPYC).", "PBEsol single point of a clean slab, with the search for lower states, in the DFT code (96 atoms): 371 s on 16 vCPUs (AMD EPYC).", "PBEsol states of a free atom in the DFT code (1 atoms): 20 s on 8 vCPUs (AMD EPYC).", "PBEsol points that settle a minimum, and its search for lower states, in the DFT code, 3 runs (97 atoms): 35 to 39 s each on one H100.", "PBEsol points that settle a saddle, and its search for lower states, in the DFT code, 4 runs (97 atoms): 50 to 91 s each on one H100.", "RPBE relaxation of a bulk metal in the DFT code (1 atoms): 8 s on 8 vCPUs (AMD EPYC).", "RPBE relaxation of a clean slab, 2 runs (96 atoms): 40 to 499 s each on 16 vCPUs (AMD EPYC).", "RPBE single point of a clean slab, with the search for lower states, in the DFT code (96 atoms): 484 s on 16 vCPUs (AMD EPYC).", "RPBE states of a free atom in the DFT code (1 atoms): 76 s on 8 vCPUs (AMD EPYC).", "RPBE points that settle a minimum, and its search for lower states, in the DFT code, 3 runs (97 atoms): 34 to 47 s each on one H100.", "RPBE points that settle a saddle, and its search for lower states, in the DFT code, 4 runs (97 atoms): 50 to 132 s each on one H100."]}